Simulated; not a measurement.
{"formula": "SrRh2Sn2", "space_group": "P4/nmm", "property": "phonon-limited electrical resistivity", "method": {"name": "Harmonic phonons and their coupling to the electrons by linear response in r²SCAN, without spin–orbit coupling, and then the Boltzmann equation, whose result our own script scales to the converged plasma energy", "program": "dft", "known_error": "In our tests it gave 0.35 to 1.6 times the measured resistivities of 37 compounds, and typically 0.85 times."}, "notes": ["The mesh of phonons stands for a supercell 13 Å wide. The electrons' smearing of 0.4 eV, with which the phonons were calculated, can hide a weak charge-density wave. For the sums over the Fermi surface, the phonons and their coupling were interpolated onto a much denser mesh.", "The resistivity that is given without an axis is the inverse of the conductivity's mean over directions, the mean free path is a mean too, and the plasma energy a root mean square.", "In our tests on 20 superconductors, λ in r²SCAN was typically 1.5 times the value inferred from experiment."], "caution": "Some of these results are doubtful; see the notes after them.", "values": {"resistivity_300K_microohm_cm": 36, "resistivity_by_axis_300K_microohm_cm": {"a": 28, "c": 86}, "resistivity_rise_300K_percent_per_K": 0.35, "resistivity_77K_microohm_cm": 7.3, "resistivity_of_8nm_wire_along_best_of_three_axes_300K_microohm_cm": 42, "current_weighted_mean_free_path_300K_nm": 6.1, "drude_lifetime_300K_fs": 10, "electronic_thermal_conductivity_by_wiedemann_franz_300K_W_per_m_K": 20, "plasma_energy_eV": 3.6, "plasma_energy_by_axis_eV": {"a": 4.1, "c": 2.3}, "root_mean_square_fermi_speed_1e6_m_per_s": 0.49, "states_of_both_spins_at_fermi_level_per_eV_per_atom": 0.46, "electron_phonon_coupling_lambda": 0.4, "transport_electron_phonon_coupling": 0.4, "phonon_energy_below_which_half_of_the_transport_coupling_lies_meV": 9.1, "phonon_energy_below_which_half_of_the_resistivity_at_77K_lies_meV": 7.9}, "structure": {"origin_choice": 2, "cell": {"a": 4.538, "c": 10.761}, "sites": [["Sr", "2c", 0.25, 0.25, 0.2449], ["Rh", "2a", 0.75, 0.25, 0], ["Rh", "2c", 0.25, 0.25, 0.6299], ["Sn", "2b", 0.75, 0.25, 0.5], ["Sn", "2c", 0.25, 0.25, 0.8752]], "relaxed_in": "r²SCAN", "starting_structure": "a calculated one from the Open Quantum Materials Database"}, "ground_state": {"method": "r²SCAN", "program": "dft", "energy_above_hull_meV_per_atom": 0, "magnetic_order": "none"}, "notes_on_the_results": {"notes": ["The density of states is averaged over much less than 0.1 eV, and a mean over that range differs from it.", "In μΩ cm, the resistivity is 1207 times the transport coupling, λ_tr, over the square of the plasma energy in eV, times 0.98 for how fully 300 K excites the phonons, and times 1.00 for the rest: the current favours the states that scatter least, and the bands change within kT of the Fermi level. The rise with temperature and the value at 77 K are by Ziman's formula, which at 77 K lay 10 to 80% above the full Boltzmann equation in our tests.", "The wire is a square one along a, the best of three directions at right angles, whose walls scatter every electron diffusely. Wires in other directions may differ: in our two tests on cubic metals, they gave up to 7% more in NiAl, and about twice as much in ReO₃.", "The mean free path isn't scaled to the converged plasma energy, and its convergence with the mesh for the Fermi surface wasn't checked. With an eighth of the points on the mesh for the Fermi surface, the resistivity comes out 1% lower, and changes by up to 3% along single directions, and the wire's differs by 1%. The full mesh's density of states is within 3% of the converged one. The phonons' own mesh wasn't refined. At q = (0, 0, 0.5), q = (0.5, 0, 0.5) and q = (0.5, 0.5, 0.5) in the reciprocal axes of the cell that is given, where a distortion would double the primitive cell, the phonons are merely interpolated, so an instability there could be missed."]}, "run_times": {"this_property": ["r²SCAN single point, 2 runs (10 atoms): 5 s (75 k-points) and 32 s (384 k-points) on 4 vCPUs.", "r²SCAN relaxation (10 atoms, 192 k-points, 2 steps): 8 s on 16 vCPUs (Intel Xeon).", "r²SCAN DFPT electron–phonon coupling with its ground state, Boltzmann resistivity and Eliashberg equations (10 atoms, 216 k-points, 8-point q-mesh, 4,096-point fine k- and q-mesh): 35 min on 60 vCPUs (Intel Xeon).", "Together these used 35 vCPU-hours."]}}